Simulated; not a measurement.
{"formula": "Ti4WCo3", "space_group": "P4/mmm", "property": "electric field gradients and quadrupole couplings", "method": {"name": "r²SCAN", "program": "dft", "known_error": "In our tests on 74 crystals, none a known magnet or with a U, 83 quadrupole couplings lay typically 10% from the measured ones, but small ones can be far off, and in four salts with nearly degenerate d orbitals Fe's Mössbauer splittings were mostly 1.6 to 3 times too large."}, "notes": ["The gradients are for atoms at rest. Vzz is the tensor's principal value of largest size. A coupling is the size of eQVzz/h, for the isotope's tabulated quadrupole moment Q (Stone, IAEA, INDC(NDS)-0833, 2021). A site's number counts its element's sites in the structure's order.", "Spin–orbit coupling is left out, which can move the gradients at and beside W. In our tests it moved some heavy elements' by next to nothing, and Bi's in Bi₂Se₃ by over half.", "We haven't compared a gradient at W with measurement, so the known error doesn't cover it.", "The gradients are those of the magnetic state, whose order, uneven filling of the orbitals or slight distortion can give a site a gradient or an asymmetry that the structure's symmetry forbids. Where it makes a site's atoms differ, the largest is given. An NQR line leaves out the hyperfine field of that order, which would split it.", "The remaining notes are on the crystal's structure and ground state.", "r²SCAN puts the magnetic metals Cr, Fe and Co too low in energy beside many of their compounds, so one that has been made can seem unstable, most of all where that element is among its competing phases.", "r²SCAN can give a metal moments that are too large, or that the real one lacks, and can choose the wrong order."], "caution": "Some of these results are doubtful; see the notes after them.", "structure": {"cell": {"a": 3.031, "c": 12.234}, "sites": [["Ti", "2g", 0, 0, 0.134], ["Ti", "2g", 0, 0, 0.3785], ["W", "1c", 0.5, 0.5, 0], ["Co", "1d", 0.5, 0.5, 0.5], ["Co", "2h", 0.5, 0.5, 0.2598]], "relaxed_in": "r²SCAN", "starting_structure": "a calculated one from the Alexandria database"}, "values": {"sites": {"Ti1": {"Vzz_1e21_V_per_m2": 0.67, "asymmetry": 0.0, "isotope": "49Ti", "quadrupole_coupling_size_MHz": 3.98, "highest_NQR_line_MHz": 0.852}, "Ti2": {"Vzz_1e21_V_per_m2": 0.32, "asymmetry": 0.0, "isotope": "49Ti", "quadrupole_coupling_size_MHz": 1.89, "highest_NQR_line_MHz": 0.406}, "W": {"Vzz_1e21_V_per_m2": 19.8, "asymmetry": 0.0}, "Co1": {"Vzz_1e21_V_per_m2": -0.85, "asymmetry": 0.0, "Vzz_axis": "along c", "isotope": "59Co", "quadrupole_coupling_size_MHz": 8.68, "highest_NQR_line_MHz": 1.86}, "Co2": {"Vzz_1e21_V_per_m2": -2.18, "asymmetry": 0.0, "Vzz_axis": "along c", "isotope": "59Co", "quadrupole_coupling_size_MHz": 22.2, "highest_NQR_line_MHz": 4.75}}}, "ground_state": {"method": "r²SCAN", "program": "dft", "energy_above_hull_meV_per_atom": 48, "magnetic_order": "ferromagnetic"}, "notes_on_the_results": {"notes": ["By Löwdin's projections, Co1's d orbitals hold 7.78 electrons, and dxy + dx²−y² − (dxz + dyz)/2 − dz² is −0.02, with z along the axis of Vzz; Co2's d orbitals hold 7.81 electrons, and dxy + dx²−y² − (dxz + dyz)/2 − dz² is −0.02, with z along the axis of Vzz. These counts move charge from anions to cations, so they compare only between sites with like neighbours, and to about 0.03 electron. A positive imbalance makes Vzz more positive, but uneven p orbitals, which aren't counted, often outweigh it.", "At Ti1, Ti2 and W, a coarser mesh of k-points may change the gradient by up to a quarter, or by 0.04 × 10²¹ V/m² where it is small."]}, "run_times": {"this_property": ["r²SCAN single point with electric field gradients, 2 runs (8 atoms, spin-polarised): 48 s (1,734 k-points) and 68 s (3,528 k-points) on 16 vCPUs (AMD EPYC).", "r²SCAN single point (8 atoms, 784 k-points, spin-polarised): 88 s on 4 vCPUs (AMD EPYC).", "Together these used 37 vCPU-minutes."]}}